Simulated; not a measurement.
{"formula": "CoCO3", "space_group": "R-3c", "property": "the elastic constants, and the bulk, shear and Young's moduli", "method": {"name": "small strains, starting from the crystal as relaxed in vdW-DF3-opt2", "program": "VASP 6.6.1", "run_in": "vdW-DF3-opt2", "as_run": ["VASP strained the relaxed crystal, in vdW-DF3-opt2."], "by_quantity": ["bulk modulus: vdW-DF3-opt2, Hill's mean"], "in_general": "The cell is strained slightly along each independent direction, its atoms are relaxed, and the elastic constants are read from the stresses, in the ground state's own method and magnetic order. The moduli are Hill's means for a dense polycrystal at 0 K. They say how a perfect crystal gives at first, and nothing of when it yields or breaks. Our DFT code, VASP or ABINIT gives the forces and stresses, and our own scripts fit the constants to them. Outside our DFT code they also relax the atoms, and they correct VASP's stress for its cutoff."}, "notes": ["VASP strained the relaxed crystal, in vdW-DF3-opt2."], "values": {"bulk_modulus_in_GPa": 131, "shear_modulus_in_GPa": 57, "Young's_modulus_in_GPa": 149}, "structure": {"cell": {"a": 4.653, "c": 14.692}, "sites": [["Co", "6b", 0, 0, 0], ["C", "6a", 0, 0, 0.25], ["O", "18e", 0.2783, 0, 0.25]], "relaxed_in": "vdW-DF3-opt2", "starting_structure": "a measured one from the Crystallography Open Database"}, "notes_on_the_results": {"notes": ["Elastic constants in GPa (atoms relaxed under strains of about 1%, x along a and y in the plane of a and b): C₁₁ = 249, C₁₂ = 116, C₁₃ = 83.9, C₃₃ = 158, C₄₄ = 52.3, C₁₄ = 13.9.", "A polycrystal, by Hill's mean: bulk modulus 131 GPa, shear modulus 57.1 GPa, Young's modulus 149 GPa, Poisson's ratio 0.31."]}, "run_times": {"this_calculation": ["The learned potential PET-OMat, finite-difference Hessian to precondition DFT's relaxation, 5 runs (10 atoms): 9 to 10 s each on 4 vCPUs (Intel Xeon), summing to 49 s.", "VASP, vdW-DF3-opt2 relaxation in a fixed cell for the elastic constants, 5 runs (10 atoms, 13×13×13 k-mesh, spin-polarised): from 10 min (2 steps) to 70 min (3 steps) on 16 vCPUs (AMD EPYC), summing to 3.5 h.", "Together these used 57 vCPU-hours."]}}